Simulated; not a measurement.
{"formula": "Ir", "space_group": "Fm-3m", "property": "the thermal expansion, the Grüneisen parameter, and the volume and bulk modulus when warm", "method": {"name": "quasi-harmonic phonons, starting from the crystal as relaxed in r²SCAN", "program": "The DFT code; the learned potential PET-OMAD; the learned potential PET-MAD; the learned potential PET-OMat", "settings": {"functional": "r2SCAN", "axes": false}, "run_in": "r²SCAN", "by_quantity": ["bulk modulus: r²SCAN, Reuss's bound at 300 K", "Grüneisen parameter, linear thermal expansion: r²SCAN, quasi-harmonic to first order, at 300 K", "heat capacity: r²SCAN, quasi-harmonic to first order, at constant pressure, with the electrons' part, if any, at 300 K", "mean linear thermal expansion: r²SCAN, quasi-harmonic to first order"], "in_general": "Phonons at a few wavevectors are calculated with the crystal pulled and pushed, after relaxing it in the chosen functional. Grüneisen's relation gives the expansion, at the volume of 0 K. Further anharmonicity and magnetic disorder are left out. For 50 simple crystals at 300 K, PBEsol and r²SCAN were typically 5–10% off measurement, and one time in ten a quarter off (Adachi, 2009; Corruccini and Gniewek, 1961; others). The DFT code gives the forces and stresses. Our own scripts take the compliance and the phonons by finite differences, and sum over the modes. Learned potentials, on structures that they relaxed, usually guide the choice of wavevectors and swelling.", "caveats": ["Learned potentials only chose its wavevectors and screened its stability.", "This first-order formula was chosen here over the full quasi-harmonic one because it matched measured expansions better, and this crystal may have been among those compared."]}, "values": {"mean_linear_thermal_expansion_at_300_K_by_r²SCAN_in_10⁻⁶/K": 6.4, "mean_linear_thermal_expansion_from_300_to_1000_K_by_r²SCAN_in_10⁻⁶/K": 6.7, "mean_Grüneisen_parameter_at_300_K_by_r²SCAN": 2.51, "thermal_pressure_coefficient_at_300_K_by_r²SCAN_in_MPa/K": 7.18, "Reuss_bulk_modulus_at_300_K_by_r²SCAN_in_GPa": "366.4 (and 376.6 at 0 K without vibrations)", "heat_capacity_at_constant_pressure_at_300_K_by_r²SCAN_in_J/(K·mol_of_atoms)": 24.9, "volume_at_300_K_with_vibrations_by_r²SCAN_in_Å³_per_atom": "14.29 (and 14.20 without them)", "mean_linear_thermal_expansion_at_300_K_in_the_full_quasi-harmonic_approximation_by_r²SCAN_in_10⁻⁶/K": 6.7, "share_of_the_positive_part_of_the_expansion_at_300_K_that_modes_with_a_negative_Grüneisen_parameter_cancel_by_r²SCAN_in_%": 0}, "structure": {"cell": {"a": 3.844}, "sites": [["Ir", "4a", 0, 0, 0]], "relaxed_in": "r²SCAN", "starting_structure": "a measured one from the Crystallography Open Database"}, "notes_on_the_results": {"notes": ["Thermal expansion, quasi-harmonic to first order, in the DFT code with r²SCAN. The phonons are frozen waves at 6 special wavevectors, in supercells of up to 6 atoms, with the crystal pulled and pushed by up to 0.8%. The wavevectors were chosen by the learned potentials PET-OMAD and PET-MAD, which give 5.6 and 7.5 × 10⁻⁶/K for the mean coefficient, on structures that the potentials relaxed and DFT didn't. In our tests such a set typically missed a denser one's mean coefficient by 1%, and one time in ten by 4%.", "At 300 K the mean linear coefficient is 6.4 × 10⁻⁶/K. The mean coefficient is 4.6 at 100 K, 6.1 at 200 K, 6.6 at 400 K, 6.7 at 500 K, 6.8 at 700 K, 6.9 at 1000 K and 7.0 at 1300 K, and averages 6.7 from 300 to 1000 K. The modes and the stiffness are kept as at 0 K, so a real crystal's coefficient usually rises further when hot.", "At 300 K the coefficient is the mean Grüneisen parameter, 2.51, times the heat capacity, 2.87 J/(K cm³), over three times the bulk modulus, 373.2 GPa by Reuss's bound, all at the volume that zero-point motion gives at 0 K. The first two multiply to the thermal pressure coefficient, by which the pressure rises at fixed volume: 7.18 MPa/K. The full quasi-harmonic approximation, which lets the crystal soften as it swells and here, as a simplification, takes each frequency as a straight line in the strain, gives 6.7 × 10⁻⁶/K, which is no surer.", "The lowest third of the modes, at 116 cm⁻¹ on average, have a Grüneisen parameter of 2.18, and add 1.8 × 10⁻⁶/K to the mean coefficient. For the middle third (143 cm⁻¹) those are 2.55 and 2.1, and for the highest (177 cm⁻¹) 2.87 and 2.3. In our test, a finer set of wavevectors typically moved such a parameter by under 0.1, but by up to 0.4, and a frequency by up to 6%. The electrons add 0.1 × 10⁻⁶/K to the mean coefficient. No mode at these wavevectors has a negative Grüneisen parameter.", "Zero-point motion changes the static crystal's volume by +0.21%, and warming to 300 K by a further +0.41%, which makes 14.29 Å³ per atom. That takes the bulk modulus from the static crystal's 376.6 GPa to 366.4. The heat capacity at 300 K is 24.6 J/(K·mol of atoms) at constant volume, and 24.9 at constant pressure. Of each, 0.7 is the electrons'.", "The calculated modes' frequencies follow, in cm⁻¹ at the volume of 0 K, with each one's Grüneisen parameter under an even pressure in brackets. At q = (1/6, 1/6, 1/6), which stands for 7.4% of the zone: 2 × 69 (1.67), 129 (2.28). At L, which stands for 3.7% of the zone: 2 × 118 (1.99), 198 (3.02). At q = (1/2, 1/6, 1/6), which stands for 22.2% of the zone: 115 (2.24), 138 (1.91), 177 (2.55). At q = (1/2, 1/2, 1/6), which stands for 22.2% of the zone: 118 (1.98), 136 (2.65), 183 (2.92). At q = (5/6, 1/6, 1/6), which stands for 22.2% of the zone: 137 (2.58), 157 (2.60), 184 (2.95). At q = (5/6, 1/2, 1/6), which stands for 22.2% of the zone: 139 (3.30), 149 (2.38), 166 (3.14). Here q is in the reciprocal axes of the conventional cell.", "In DFT the crystal is stable at the wavevectors that were calculated, near the volume that zero-point motion gives it, and hasn't been tested elsewhere. The electrons are smeared by 0.25 eV, which can hide an instability that comes from states near the Fermi level. The crystal is stable throughout the zone in the learned potentials PET-OMAD, PET-MAD and PET-OMat, on structures that the potentials relaxed and DFT didn't. Left out are defects, melting and other changes of phase, and any anharmonicity beyond the modes' shift with strain."], "on_the_method": {"caveats": ["The wavevectors were chosen by the learned potentials PET-OMAD and PET-MAD, which give 5.6 and 7.5 × 10⁻⁶/K for the mean coefficient, on structures that the potentials relaxed and DFT didn't. In our tests such a set typically missed a denser one's mean coefficient by 1%, and one time in ten by 4%.", "For the middle third (143 cm⁻¹) those are 2.55 and 2.1, and for the highest (177 cm⁻¹) 2.87 and 2.3. In our test, a finer set of wavevectors typically moved such a parameter by under 0.1, but by up to 0.4, and a frequency by up to 6%."]}}, "run_times": {"this_calculation": ["The learned potential PET-OMAD, relaxation, and quasi-harmonic phonons in supercells (1-atom unit cell): 22 s on 4 vCPUs (AMD EPYC).", "The learned potential PET-MAD, relaxation, and quasi-harmonic phonons in supercells (1-atom unit cell): 31 s on 4 vCPUs (AMD EPYC).", "The learned potential PET-OMat, relaxation, and quasi-harmonic phonons in supercells (1-atom unit cell): 21 s on 4 vCPUs (AMD EPYC).", "r²SCAN single point, 18 runs: from 3 s (1 atom, 25×25×25 k-mesh) to 54 s (6 atoms, 336 k-points) on 4 vCPUs, summing to 8.4 min.", "Together these used 38 vCPU-minutes."]}}